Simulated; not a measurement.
{"formula": "TmNi4P2", "space_group": "P4_2/mnm", "property": "relaxed structure and formation energy", "method": {"name": "r²SCAN", "program": "our DFT code", "known_error": "On compounds of trivalent lanthanides with 4f in the core in our tests, it missed measured volumes by 1.5% and five formation enthalpies by 0.1 eV per atom on average. Its competing phases and elements may have used any of our builds. Put on one zero, their energies agreed within 0.13 meV per atom in nine of ten, but about one magnetic run in fifty ended in another state."}, "notes": ["A learned potential took the relaxation's first steps, and DFT finished it. No distortion of lower symmetry was looked for, except any that an order of spins or orbitals brings, so the crystal may be unstable against one.", "The hull is built from a list of measured and predicted phases of these elements, in the same method. Most of those were relaxed by a learned potential and then loosely by DFT, which in a few left the potential's cell as it was.", "The states at the Fermi level are averaged over about 0.1 eV.", "Our list of phases has no other structure of this formula, so none was compared.", "Tm is calculated as trivalent, with its 4f electrons held in the core, so their moment and levels are left out. Its PAW file is pslibrary's, regenerated with an added f projector that was set by agreement with VASP.", "Holding 4f in the core leaves false steps in formation energy from one lanthanide to the next. The energy above the hull mostly cancels these steps. A frozen 4f shell overstates the lanthanides' contraction."], "values": {"formation_energy_eV_per_atom": -0.886, "energy_above_hull_meV_per_atom": 0, "band_gap_eV": 0.0, "states_at_fermi_level_per_eV_per_atom": 0.68, "unenhanced_sommerfeld_coefficient_mJ_per_K2_per_mol_of_atoms": 1.6, "density_g_per_cm3": 8.85, "volume_Å3_per_atom": 12.48, "magnetic_order_without_4f_moments": "none", "dimensions_of_bonding": 3, "is_polar": false, "nearest_neighbours_Å": {"Ni–P": 2.28, "Tm–P": 2.77}, "neighbours": {"Tm": "6 P (2 at 2.77 and 4 at 2.82 Å), 12 Ni (8 at 3.00 and 4 at 3.14 Å) and 2 Tm at 3.55 Å [TmP₆ octahedron, angles 78 to 102°]", "Ni": "3 P at 2.28 Å, 6 Ni (1 at 2.50, 4 at 2.55 and 1 at 2.59 Å) and 3 Tm (2 at 3.00 and 1 at 3.14 Å)", "P": "6 Ni at 2.28 Å and 3 Tm (1 at 2.77 and 2 at 2.82 Å)"}, "lowest_mixture_of_other_formulas": [{"formula": "Tm2Ni7P4", "space_group": "Pmn2_1", "share_of_atoms": 0.929, "formation_energy_eV_per_atom": -0.949, "structure_is_by_analogy": true}, {"formula": "Ni", "share_of_atoms": 0.071}], "energy_above_that_mixture_meV_per_atom": -4}, "structure": {"cell": {"a": 7.014, "c": 3.551}, "sites": [["Tm", "2a", 0, 0, 0], ["Ni", "8i", 0.1651, 0.5832, 0], ["P", "4f", 0.2795, 0.2795, 0]], "relaxed_in": "r²SCAN", "before_relaxation": {"source": "a calculated one from the Materials Project", "space_group": "P4_2/mnm", "cell": {"a": 7.021, "c": 3.587}, "sites": [["Tm", "2a", 0, 0, 0], ["Ni", "8i", 0.1633, 0.5858, 0], ["P", "4f", 0.2809, 0.2809, 0]]}}, "notes_on_the_results": {"notes": ["Through its 6 P, Tm shares edges with 2 Tm and 12 Ni, and corners with 8 Tm (Tm–P–Tm 141°) and 12 Ni. Through its 3 P, Ni shares edges with 3 Tm and 1 Ni, and corners with 3 Tm and 13 Ni (Ni–P–Ni 68 to 144°).", "The formation energy is relative to hcp Tm (taken without spin, though weak 5d moments would lower that metal by about 25 meV per atom in r²SCAN with 4f frozen), ferromagnetic fcc Ni and black P (measured enthalpies usually start from red P or else from white P, which lies higher).", "The relaxed crystal is itself among the listed phases, one from the Materials Project, and the Materials Project or the COD lists a sample in its space group.", "No lower state came from starting with parallel or opposed spins."]}, "run_times": {"relaxation_and_ground_state": ["The learned potential PET-OMat, first guess at the structure, which DFT may not use (14 atoms): 9 s on 4 vCPUs (AMD EPYC).", "Our DFT code, r²SCAN single point, 11 runs (14 atoms): from 15 s (180 k-points, light settings) to 66 s (180 k-points, spin-polarised, light settings) on 4 vCPUs (AMD EPYC), summing to 6.1 min.", "Our DFT code, r²SCAN relaxation (14 atoms, 216 k-points, 5 steps): 10 s on 16 vCPUs (AMD EPYC).", "Our DFT code, r²SCAN single point with band energies (14 atoms, 252 k-points, bands at 148 k-points): 12 s on 16 vCPUs (AMD EPYC).", "Together these used 31 vCPU-minutes."]}}